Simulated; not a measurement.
{"title": "The binding of Ti–P pairs in Ru", "host": {"structure": "hexagonal close-packed", "space_group": "P6_3/mmc (194)", "sites_in_the_supercell": 96, "its_shortest_side_Å": 10.8}, "method": "Plane-wave PAW DFT in VASP 6.6.1, at 0 K and with no zero-point energy, in one periodic supercell of the ideal crystal. The learned potential PET-MAD proposed starts, and r²SCAN relaxed them. PBEsol and RPBE are single points on those structures, scaled to each one's own volume, and might themselves prefer others. All three share r²SCAN's corrections for a denser k-mesh and for elastic images. Relaxations were at a fixed lattice, at 420 eV on a 3×3×2 shifted mesh. The pairs' began shaken, and any symmetry that they nearly ended with was then made exact. The guests' values are from final single points at 500 eV, on a 4×4×4 shifted mesh, with Gaussian smearing of 0.2 eV extrapolated to none. The denser mesh is 6×6×6 shifted, with r²SCAN's density held, so VASP warns of its stress and forces, which aren't used. The ratios of the host's axes are r²SCAN's in our DFT code, another code. The potential relaxed 20 placings of the pair, and r²SCAN 4 of those: the nearest few, and the potential's lowest. So a lower form, or a bound one further apart, can have been missed. Sites are compared without the correction for images, with a replaced atom going to the bulk. Alone, Ti was first relaxed without spin, and then given a starting moment in the final point. No lone moment over 0.15 μB lasted, and the pairs ran without spin. A run with spin began with a few cycles of PBEsol+U, which aren't meant to converge, so that its moments started full. No value has a U.", "definitions": "A binding energy is the total energy of the two lone guests' cells, less that of the pair's cell and the perfect one, so it's positive where they attract. It's corrected for each cell's elastic energy with its periodic images, by point dipoles in an anisotropic continuum, from r²SCAN's stresses and stiffness in all three methods. Each guest is on the site that r²SCAN found lowest for it alone, of those listed as tried, and may shift in a pair. Only the lowest place of each sort is given, and another, such as a second kind of void, can lie within 0.03 eV. The host lacks only the atoms that the guests replace. No further vacancy, antisite or third guest takes part, and nothing precipitates, though any of those may lie far lower. Spins are collinear, with no spin–orbit coupling. A relaxation volume is that by which the free crystal would swell, and a moment is that in the atom's own sphere. A guest's neighbours are the host's atoms up to 0.35 Å beyond its nearest. A lone guest's offset of under 0.1 Å from its site may only be left from a shaken start.", "lab_check": "Pairs of two substitutional guests narrowly missed one of our marks against measurements. For five first-neighbour pairs of In in Cu and Ag, measured by perturbed angular correlation (tabulated by Baumvol et al., Phys. Rev. B 22, 5115), r²SCAN's mean error is 0.032 eV, or 29% of their mean binding, where the mark was 30%. But its mean error in their differences is 78% of the mean difference, where the mark was 70%. The sign is right in those five, and in five of six others of In in Ag (measured by Sternik and Królas). The sixth, In–Mn, attracts in the lab, while r²SCAN finds next to no binding. No other host, and no non-metal guest, was checked.", "known_errors": "The cell's size is probably the largest error. Going from 108 to 256 atoms moved r²SCAN's binding energy of the closest pair by 0.004 eV (2%) for Al–Al in Cu and 0.005 (10%) for Cu–Cu in Al, but by 0.08 (48%) for Ti–O in Al, whose greatest fell by 0.06 (60%). So one of under about 0.1 eV may be the cell's, even where the methods agree. Relaxing at the coarser settings can leave 0.02 eV, which is 20% of a weak binding of 0.1 eV. In five cases, denser meshes moved r²SCAN's by up to 0.024 eV (at most 14% of a case's largest), and the other two methods', with the shared correction, by up to 0.04 (at most 42%). In two, a higher cutoff with harder datasets moved them by up to 0.008 eV (5%). Those tests moved a lone guest's relaxation volume by up to 1.3 Å³ (20%). A harder search with the same potential, from another seed, found no lower pair in 6 of 6 cases. All these tests were in Al or Cu, but for one of the self-consistent mesh in Mo. Halving the smearing moves a binding energy by 0.005 eV on average (5% of a weak one), and by up to 0.025. No second code has repeated these values.", "host's_volume_per_atom_Å³": {"r²SCAN": 13.56, "PBEsol": 13.33, "RPBE": 13.97}, "lone_guests_in_r²SCAN": {"Ti": {"site": "in place of Ru", "neighbours_Å": "6 Ru at 2.66, 6 Ru at 2.73", "off_its_site_Å": 0.0, "Bader_charge": 1.43, "moment_μB": 0.0, "relaxation_volume_Å³": 1.8, "principal_elastic_dipoles_eV": [3.2, 3.2, 5.5]}, "P": {"site": "in place of Ru", "other_sites_tried_eV_above_it": {"between the sites": 3.02}, "neighbours_Å": "6 Ru at 2.63, 6 Ru at 2.73", "off_its_site_Å": 0.0, "Bader_charge": -0.35, "relaxation_volume_Å³": -1.3, "principal_elastic_dipoles_eV": [-2.8, -2.8, -2.5]}}, "pairs": [{"distance_Å": 2.78, "binding_energy_eV": {"r²SCAN": 0.224, "PBEsol": 0.203, "RPBE": 0.198}, "of_which_the_corrections_eV": {"for_images": -0.001, "to_the_densest_mesh": -0.021}, "r²SCAN": {"their_sites'_distance_Å": 2.65, "shared_neighbours": 2, "change_in_relaxation_volume_Å³": 0.2, "host's_largest_move_Å": 0.04, "Ti": {"neighbours_Å": "2 Ru at 2.65, 3 Ru at 2.68, 2 Ru at 2.70, 2 Ru at 2.73, 2 Ru at 2.74", "off_its_site_Å": 0.03, "Bader_charge": 1.43}, "P": {"neighbours_Å": "2 Ru at 2.54, 2 Ru at 2.56, 2 Ru at 2.64, 1 Ru at 2.72, 2 Ru at 2.75", "off_its_site_Å": 0.2, "Bader_charge": -0.42}}}, {"distance_Å": 2.78, "binding_energy_eV": {"r²SCAN": 0.114, "PBEsol": 0.105, "RPBE": 0.098}, "of_which_the_corrections_eV": {"for_images": -0.002, "to_the_densest_mesh": -0.024}, "r²SCAN": {"their_sites'_distance_Å": 2.71, "shared_neighbours": 4, "change_in_relaxation_volume_Å³": 0.1, "host's_largest_move_Å": 0.05, "Ti": {"neighbours_Å": "2 Ru at 2.64, 4 Ru at 2.67, 1 Ru at 2.72, 1 Ru at 2.73, 1 Ru at 2.74, 1 Ru at 2.75, 1 Ru at 2.79", "off_its_site_Å": 0.05, "Bader_charge": 1.42}, "P": {"neighbours_Å": "2 Ru at 2.56, 1 Ru at 2.60, 1 Ru at 2.62, 2 Ru at 2.66, 1 Ru at 2.69, 2 Ru at 2.70, 1 Ru at 2.77, 1 Ru at 2.87", "off_its_site_Å": 0.14, "Bader_charge": -0.43}}}, {"distance_Å": 3.75, "binding_energy_eV": {"r²SCAN": -0.03, "PBEsol": -0.03, "RPBE": -0.032}, "of_which_the_corrections_eV": {"for_images": -0.002, "to_the_densest_mesh": -0.015}, "r²SCAN": {"their_sites'_distance_Å": 3.79, "shared_neighbours": 4, "change_in_relaxation_volume_Å³": 0.0, "host's_largest_move_Å": 0.04, "Ti": {"neighbours_Å": "1 Ru at 2.64, 2 Ru at 2.65, 1 Ru at 2.66, 2 Ru at 2.67, 2 Ru at 2.72, 2 Ru at 2.73, 2 Ru at 2.75", "off_its_site_Å": 0.02, "Bader_charge": 1.43}, "P": {"neighbours_Å": "2 Ru at 2.61, 2 Ru at 2.63, 1 Ru at 2.64, 1 Ru at 2.67, 2 Ru at 2.69, 2 Ru at 2.73, 2 Ru at 2.77", "off_its_site_Å": 0.05, "Bader_charge": -0.35}}}, {"distance_Å": 4.06, "binding_energy_eV": {"r²SCAN": -0.219, "PBEsol": -0.236, "RPBE": -0.206}, "of_which_the_corrections_eV": {"for_images": -0.001, "to_the_densest_mesh": -0.01}, "r²SCAN": {"their_sites'_distance_Å": 4.27, "shared_neighbours": 3, "change_in_relaxation_volume_Å³": 0.4, "host's_largest_move_Å": 0.03, "Ti": {"neighbours_Å": "3 Ru at 2.64, 3 Ru at 2.70, 6 Ru at 2.73", "off_its_site_Å": 0.04, "Bader_charge": 1.43}, "P": {"neighbours_Å": "3 Ru at 2.51, 6 Ru at 2.74, 3 Ru at 2.76", "off_its_site_Å": 0.17, "Bader_charge": -0.34}}}], "greatest_binding_energy_of_these_eV": {"r²SCAN": 0.224, "PBEsol": 0.203, "RPBE": 0.198}, "the_methods'_agreement": {"the_closest_form": "attracts in r²SCAN, PBEsol and RPBE", "each_method's_lowest_form": "attracts in r²SCAN, PBEsol and RPBE", "methods_that_prefer_another_form_than_r²SCAN's_by_over_0.02_eV": "none"}, "pairing_constant": {"about": "The number of pairs over the product of the lone guests' numbers, all three counted per host atom, in a dilute solution at equilibrium. It's summed over the listed forms that bind, each by its number of orientations, and has no vibrational or magnetic entropy, so it's good only to an order of magnitude at best. It's less sure where a lone guest rattles on its site, as F does in Cu, whose 24 orientations could as well count as one. The guests may not move fast enough to reach it.", "log10_at_100_°C": {"r²SCAN": 3.8, "PBEsol": 3.5, "RPBE": 3.5}, "log10_at_400_°C": {"r²SCAN": 2.5, "PBEsol": 2.4, "RPBE": 2.3}}, "atoms_near_r²SCAN's_lowest_pair_Å": "Ti 0.00 0.00 0.00; P 1.51 -0.87 -2.16; Ru 1.33 -2.33 -4.23; Ru 2.69 0.01 -4.23; Ru 2.72 -3.13 -2.10; Ru 4.07 -0.79 -2.10; Ru 1.34 -2.34 0.02; Ru 2.70 0.01 0.02; Ru -0.01 1.59 -2.12; Ru -1.38 -0.79 -2.12; Ru -0.01 1.57 2.17; Ru -1.37 -0.78 2.17; Ru 1.35 -0.78 2.19; Ru -0.01 0.01 -4.24; Ru -1.38 2.36 0.03; Ru -2.73 0.01 0.03; Ru 1.36 2.38 0.04; Ru -1.38 -2.37 0.04; Ru 2.69 1.61 -2.10; Ru -0.04 -3.14 -2.10", "doubts": ["Some of these results are doubtful; see the notes after them."], "notes_on_the_results": {"doubts": ["r²SCAN's binding energy is still -0.22 eV in the farthest form, so further shells, and the guests' periodic images, may matter too."]}, "run_times": ["a reference's energy against its size, by r²SCAN in VASP (2 atoms): 155 s on 32 vCPUs (AMD EPYC).", "a reference's energy against its size, by PBEsol in VASP (2 atoms): 89 s on 32 vCPUs (AMD EPYC).", "a reference's energy against its size, by RPBE in VASP (2 atoms): 108 s on 32 vCPUs (AMD EPYC).", "a relaxation by r²SCAN at the quick settings, in VASP, 9 runs (96 to 97 atoms): 1,445 to 6,768 s each on 32 vCPUs (AMD EPYC, Intel Xeon).", "the strained host, for its stiffness, by r²SCAN in VASP, 6 runs (2 atoms): 556 to 1,048 s each on 32 vCPUs (AMD EPYC).", "tests of the perfect cell for a distortion and a moment, by r²SCAN in VASP (96 atoms): 9,716 s on 32 vCPUs (AMD EPYC).", "a single point by r²SCAN at the final settings, and on a denser mesh with its density held, in VASP, 8 runs (96 to 97 atoms): 3,997 to 25,259 s each on 32 vCPUs (AMD EPYC, Intel Xeon).", "a search with the learned potential PET-MAD, 5 runs: 31 to 195 s each on 8 vCPUs (AMD EPYC).", "a single point by PBEsol at the final settings, in VASP, 7 runs (96 atoms): 695 to 3,009 s each on 32 vCPUs (AMD EPYC, Intel Xeon).", "a single point by RPBE at the final settings, in VASP, 7 runs (96 atoms): 623 to 3,733 s each on 32 vCPUs (AMD EPYC, Intel Xeon)."]}